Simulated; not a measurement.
{"formula": "C6H10N2O2", "space_group": "P-1", "property": "refractive index and optical absorption", "method": {"name": "r²SCAN+rVV10 by independent particles, moved to HSE06's gap, without excitons, local fields, phonons or spin–orbit coupling", "program": "dft", "known_error": "In our tests on three crystals of molecules or rare-gas atoms the refractive index was 6 to 9% too high, partly because their relaxed cells are denser than the measured ones."}, "notes": ["Local fields, which are strong in a molecule or a molecular ion, would lower the index most along its bonds, and can halve the birefringence, though they hardly changed a carbonate's.", "The onsets rest on HSE06's gap, which is too narrow in such crystals, and leave out excitons, which lower a real edge and so take back much of that error, or reverse it. In our two tests, that gap lay 0.3 and 0.4 eV above the measured edge of absorption.", "Coordinates of k are in the reciprocal axes of the conventional cell.", "The remaining notes are on the crystal's structure and ground state.", "In a crystal of molecules, the gap in r²SCAN+rVV10 was typically 35 to 45% narrower than by G₀W₀ in our tests."], "caution": "The crystal's structure or ground state is in some doubt; see the notes after the results.", "structure": {"cell": {"a": 6.287, "b": 6.438, "c": 8.113, "alpha": 80.55, "beta": 78.62, "gamma": 89.25}, "sites": [["C", "2i", 0.0195, 0.2358, 0.2026], ["C", "2i", 0.0594, 0.1246, 0.6633], ["C", "2i", 0.1572, 0.9361, 0.7554], ["C", "2i", 0.2298, 0.1158, 0.2158], ["C", "2i", 0.3031, 0.751, 0.3577], ["C", "2i", 0.3929, 0.6557, 0.1983], ["H", "2i", 0.0073, 0.6573, 0.7043], ["H", "2i", 0.0275, 0.329, 0.0769], ["H", "2i", 0.2148, 0.6234, 0.4509], ["H", "2i", 0.1969, 0.9806, 0.8707], ["H", "2i", 0.3201, 0.0871, 0.0916], ["H", "2i", 0.3092, 0.8935, 0.6787], ["H", "2i", 0.3379, 0.1972, 0.2753], ["H", "2i", 0.3228, 0.4098, 0.7201], ["H", "2i", 0.3551, 0.5137, 0.9043], ["H", "2i", 0.4352, 0.8074, 0.4096], ["O", "2i", 0.1554, 0.2903, 0.5894], ["O", "2i", 0.2848, 0.6593, 0.0862], ["N", "2i", 0.1542, 0.9156, 0.3231], ["N", "2i", 0.4152, 0.436, 0.8049]], "relaxed_in": "r²SCAN+rVV10", "starting_structure": "a measured one from the Crystallography Open Database"}, "values": {"refractive_index_at_long_wavelengths": 1.64, "electronic_permittivity": 2.69, "refractive_index_at_589_nm": 1.66, "refractive_index_at_589_nm_by_polarisation": {"at 34° from c": 1.6, "at 39° from b": 1.63, "at 5° from a": 1.74}, "birefringence_at_long_wavelengths": 0.136, "birefringence_at_589_nm": 0.149, "abbe_number": 52, "onset_of_direct_absorption_at_1_per_μm_eV": 6.09, "onset_above_band_gap_eV": 0.15, "onset_of_direct_absorption_at_10_per_μm_eV": 6.3, "direct_absorption_at_589_nm_per_μm": 0, "efficiency_of_an_ideal_solar_cell_0.5_μm_thick_by_direct_absorption_percent": 0.0}, "ground_state": {"method": "r²SCAN+rVV10", "program": "dft", "energy_above_hull_meV_per_atom": 115, "magnetic_order": "none"}, "notes_on_the_results": {"notes": ["Every transition is moved up by 1.15 eV, which makes the least direct gap 5.99 eV, as in HSE06. The band gap in HSE06 is 5.94 eV, and without phonons nothing is absorbed between the two.", "The transition across r²SCAN+rVV10's least direct gap, at the zone-boundary point k = (0.5, −0.5, 0), is forbidden or nearly so: its Kane energy 2|p|²/m is under 0.01 eV. The first transition at that point whose mean Kane energy is 1 eV or more lies 0.55 eV higher.", "Some polarisation reaches 1 per μm at 6.06 eV, and at 6.41 eV all of them do, a spread of 0.35 eV. The first polarisation lies at 25° from a and the last at 29° from b, 83° apart.", "Up to 13 eV, the mean ε₂, smoothed by 0.1 eV, has peaks of 2.3 at 7.3 eV and 2.0 at 10.1 eV.", "The remaining notes are on the crystal's structure and ground state.", "Its volume ends 5% smaller than in the measured structure from which it began. The calculation leaves out thermal and zero-point expansion.", "Learned potentials relaxed some other structures of this formula and put them higher, and DFT didn't calculate them, so one may still be lower."]}, "run_times": {"this_property": ["HSE06 single point with band energies (40 atoms, 18 k-points, bands at 9 k-points): 14 s on 16 vCPUs (AMD EPYC).", "r²SCAN+rVV10 single point with independent-particle optics (40 atoms, 60 k-points, 142 bands, k·p interpolation between the k-points): 25 s on 16 vCPUs (AMD EPYC).", "r²SCAN+rVV10 single point with independent-particle optics (40 atoms, 60 k-points, 1 k-point for the optics, 61 empty bands): 18 s on 16 vCPUs (AMD EPYC).", "Together these used 15 vCPU-minutes."]}}